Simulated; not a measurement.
{"formula": "La4PdSn", "space_group": "P2_1/m", "property": "plasma frequency and Fermi velocity", "method": {"name": "r²SCAN", "program": "The DFT code and BoltzTraP2 26.3.1", "known_error": "In our tests on 28 metals, its plasma frequencies missed the measured ones by 13% in the median and were mostly too high, most of all in the magnets Fe and FeSn, at 1.7 and 2.6 times the measured."}, "notes": ["BoltzTraP2 interpolated the bands from 1194 irreducible k-points. The sums over the Fermi surface are at 300 K, without spin–orbit coupling. The plasma frequency is Drude's, unscreened. All electrons are taken to have one mean free path λ, which isn't calculated. Correlations that make electrons heavier are left out.", "These are the figures of the magnetic order that is given, and can change much with that order."], "caution": "The crystal's structure or ground state is in some doubt; see the notes after the results.", "structure": {"cell": {"a": 5.631, "b": 7.352, "c": 9.025, "beta": 99.44}, "sites": [["La", "2e", 0.159, 0.25, 0.042], ["La", "2e", 0.7841, 0.25, 0.631], ["La", "4f", 0.3236, 0.5261, 0.7314], ["Pd", "2e", 0.6544, 0.25, 0.9444], ["Sn", "2e", 0.2225, 0.25, 0.4134]], "relaxed_in": "r²SCAN", "starting_structure": "a calculated one from the Alexandria database"}, "values": {"plasma_frequency_eV": 1.9, "rms_fermi_velocity_1e5_m_per_s": 2.06, "resistivity_times_mean_free_path_1e-16_ohm_m2": 30.0, "lowest_plasma_frequency_eV": 1.79, "highest_plasma_frequency_eV": 2.11, "resistivity_times_mean_free_path_along_best_axis_1e-16_ohm_m2": 25.3, "resistivity_times_mean_free_path_along_worst_axis_1e-16_ohm_m2": 33.4}, "ground_state": {"method": "r²SCAN", "program": "dft", "energy_above_hull_meV_per_atom": 72, "magnetic_order": "antiferromagnetic", "kind_of_order_is_decided_in_this_method": false}, "notes_on_the_results": {"notes": ["The plasma frequency is 2.11 eV at 10° from c and 1.79 across that direction, with a root mean square of 1.90. On their own k-mesh, these sums have 1.00 states per eV and atom at the Fermi level.", "The resistivity times λ is 25.3 × 10⁻¹⁶ Ω m² at 10° from c, 32.8 along b and 33.4 at 10° from the normal to the bc plane, with a harmonic mean of 30.0.", "The remaining notes are on the crystal's structure and ground state.", "The magnetic order is undecided, since the lowest states are too close to rank with confidence. Only some starts reach its moments, and DFT often gives such a metal moments that the real one lacks, so this one's may not be real."]}, "run_times": {"this_property": ["r²SCAN single point with band energies, 8 runs (12 atoms, 270 k-points, spin-polarised): from 2.4 min (bands at 172 k-points) to 3.6 min (bands at 597 k-points) on 16 vCPUs (AMD EPYC), summing to 26 min.", "BoltzTraP2, band interpolation and Boltzmann transport, 4 runs (12 atoms): from 4 s (18 bands, 172 irreducible k-points) to 8 s (18 bands, 1,194 irreducible k-points) on 4 vCPUs (Intel Xeon), summing to 22 s.", "Together these used 6.9 vCPU-hours."]}}